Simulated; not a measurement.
{"formula": "BiCrSnO6", "space_group": "P4_2nm", "property": "Bader charges", "method": {"name": "r²SCAN+U (U = 1 eV on Cr), with Bader's analysis of the density", "program": "our DFT code", "known_error": "In our tests on over 100 crystals, our DFT code's and VASP's mean charges of an element differed by 0.01 e in the median, and by about 0.3 e at most, in perchlorates, where our DFT code's match a calculation with all the electrons."}, "notes": ["A Bader charge is not an oxidation state: in a salt it's usually smaller, and in an alloy it also counts how the atoms share the space.", "Our own script averages the atoms' charges, and gives any maximum of the density on a bond between two like atoms of a non-metal or metalloid to those atoms.", "The values leave out spin–orbit coupling.", "The remaining notes are on the crystal's structure and ground state.", "In our tests on oxides, the gap in r²SCAN with a U missed measured ones by 0.5 eV on average, and was about as often too wide as too narrow.", "r²SCAN+U can choose the wrong magnetic order, or give one to a crystal that really has none."], "caution": "The crystal's structure or ground state is in some doubt; see the notes after the results.", "structure": {"cell": {"a": 4.735, "c": 9.557}, "sites": [["Bi", "2a", 0, 0, 0], ["Cr", "2a", 0, 0, 0.3334], ["Sn", "2a", 0, 0, 0.6674], ["O", "4c", 0.1861, 0.1861, 0.4964], ["O", "4c", 0.1921, 0.1921, 0.1744], ["O", "4c", 0.2016, 0.2016, 0.8306]], "relaxed_in": "r²SCAN+U (U = 1 eV on Cr)", "starting_structure": "a calculated one from the Alexandria database"}, "values": {"mean_charges_e": {"Bi": 2.65, "Cr": 1.95, "Sn": 2.61, "O": -1.2}, "mean_basin_volumes_Å3": {"Bi": 12.5, "Cr": 7.8, "Sn": 9.9, "O": 12.8}}, "ground_state": {"method": "r²SCAN+U", "program": "our DFT code", "energy_above_hull_meV_per_atom": 82, "magnetic_order": "antiferromagnetic"}, "notes_on_the_results": {"notes": ["The remaining notes are on the crystal's structure and ground state.", "The ground state's band edges weren't searched for again with spin–orbit coupling, so its gap with that may be too wide."]}, "run_times": {"this_property": ["Our DFT code, r²SCAN+U single point with Bader charges (36 atoms, 100 k-points, spin-polarised): 35 s on 16 vCPUs (AMD EPYC)."]}}